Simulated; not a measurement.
{"formula": "Cs3OsF7", "space_group": "P4/mbm", "property": "electric field gradients and quadrupole couplings", "method": {"name": "r²SCAN", "program": "dft", "known_error": "These runs use the DFT code's usual PAW data, as the ground state did."}, "notes": ["The gradients are for atoms at rest. Vzz is the tensor's principal value of largest size. A coupling is the size of eQVzz/h, for the isotope's tabulated quadrupole moment Q (Stone, IAEA, INDC(NDS)-0833, 2021). A site's number counts its element's sites in the structure's order.", "Spin–orbit coupling is left out, which can move the gradients at and beside Os. In our tests it moved some heavy elements' by next to nothing, and Bi's in Bi₂Se₃ by over half.", "We haven't compared a gradient at Os with measurement, so the known error doesn't cover it.", "The gradients are those of the magnetic state, whose order, uneven filling of the orbitals or slight distortion can give a site a gradient or an asymmetry that the structure's symmetry forbids. Where it makes a site's atoms differ, the largest is given. An NQR line leaves out the hyperfine field of that order, which would split it.", "The gradient at Os depends on how its open d shell is filled, which spin–orbit coupling, left out here, can change. In our tests on four salts of Fe with nearly degenerate d orbitals, the splittings were mostly 1.6 to 3 times too large.", "The remaining notes are on the crystal's structure and ground state.", "The magnetic orders were compared without spin–orbit coupling, which is strong on Os, and can change which is lowest.", "r²SCAN can choose the wrong magnetic order, or give one to a crystal that really has none."], "caution": "The crystal's structure or ground state is in some doubt; see the notes after the results.", "values": {"sites": {"Cs1": {"Vzz_1e21_V_per_m2": -4.13, "asymmetry": 0.0, "isotope": "133Cs", "quadrupole_coupling_size_MHz": 0.342, "highest_NQR_line_MHz": 0.073}, "Cs2": {"Vzz_1e21_V_per_m2": 1.73, "asymmetry": 0.53, "isotope": "133Cs", "quadrupole_coupling_size_MHz": 0.143, "highest_NQR_line_MHz": 0.03}, "Os": {"Vzz_1e21_V_per_m2": 46.8, "asymmetry": 0.11, "Vzz_axis": "at right angles to c", "isotope": "189Os", "quadrupole_coupling_size_MHz": 974, "highest_NQR_line_MHz": 488}, "F1": {"Vzz_1e21_V_per_m2": 0.29, "asymmetry": 0.0}, "F2": {"Vzz_1e21_V_per_m2": 13.3, "asymmetry": 0.43}, "F3": {"Vzz_1e21_V_per_m2": 12.8, "asymmetry": 0.16}}}, "structure": {"cell": {"a": 8.517, "c": 6.265}, "sites": [["Cs", "2a", 0, 0, 0], ["Cs", "4h", 0.189, 0.689, 0.5], ["Os", "2d", 0, 0.5, 0], ["F", "2b", 0, 0, 0.5], ["F", "4g", 0.1636, 0.6636, 0], ["F", "8k", 0.3856, 0.8856, 0.218]], "relaxed_in": "r²SCAN", "starting_structure": "a calculated one from the Alexandria database"}, "ground_state": {"method": "r²SCAN", "program": "dft", "energy_above_hull_meV_per_atom": 0, "magnetic_order": "ferromagnetic", "kind_of_order_is_decided_in_this_method": false}, "notes_on_the_results": {"notes": ["Among the atoms of Os, Vzz lies along 2 different directions.", "By Löwdin's projections in the DFT code, Os's d orbitals hold 5.73 electrons, and dxy + dx²−y² − (dxz + dyz)/2 − dz² is +0.72, with z along the axis of Vzz. These counts move charge from anions to cations, so they compare only between sites with like neighbours, and to about 0.03 electron. A positive imbalance makes Vzz more positive, but uneven p orbitals, which aren't counted, often outweigh it.", "The remaining notes are on the crystal's structure and ground state.", "The magnetic order is undecided, since the lowest states are too close to rank with confidence.", "The gap depends on the order: in r²SCAN and on the same k-points, another state, with opposed spins and no net moment, has a gap that is 0.06 eV wider.", "Without a U, the gap in r²SCAN of a compound with moments on an open d shell can be several times too narrow.", "By the formula's charges, its Os has four 5d electrons, and in an octahedron spin–orbit coupling usually leaves such an ion with no moment (J = 0). So the real crystal may well have no moments on Os, and no order of them. In our tests K₂OsBr₆ and Ba₂YIrO₆ kept their moments even with the coupling, though both are really non-magnetic (Warzanowski et al., doi:10.1103/PhysRevB.108.125120, 2023; and Hammerath et al., arXiv:1707.06027, 2017)."]}, "run_times": {"this_property": ["r²SCAN single point with electric field gradients (22 atoms, 108 k-points, spin-polarised): 73 s on 4 vCPUs (Intel Xeon).", "r²SCAN single point (22 atoms, 108 k-points, spin-polarised): 28 s on 16 vCPUs (Intel Xeon).", "Together these used 12 vCPU-minutes."]}}